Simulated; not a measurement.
{"formula": "Ag6SbAsS6", "space_group": "R3", "property": "refractive index and optical absorption", "method": {"name": "r²SCAN by independent particles, moved to HSE06's gap, without excitons, local fields, phonons or spin–orbit coupling", "program": "dft", "known_error": "In our tests on 54 crystals with direct gaps over 1.2 eV, it missed the refractive index measured below the gap by 3% on average, while Abbe numbers were about a quarter too high, and absorption near the edge was often only half the measured."}, "notes": ["Local fields, which are strong in a molecule or a molecular ion, would lower the index most along its bonds, and can halve the birefringence. If p, d or f levels of Sb form a band edge, spin–orbit coupling mixes them, which can brighten a weak or forbidden transition, though not one that parity forbids, and can shrink the spread between polarisations.", "The onsets share the error of HSE06's gap. In our tests on 80 compounds of Cu or Ag, HSE06 missed the measured gap by 0.35 eV on average, and was usually too narrow.", "Coordinates of k are in the reciprocal axes of the conventional cell.", "The remaining notes are on the crystal's structure and ground state.", "r²SCAN puts Cu's and Ag's filled d levels too high, so such a compound's gap is typically 0.6 to 1.1 eV too narrow, and can close."], "caution": "Some of these results are doubtful; see the notes after them.", "structure": {"cell": {"a": 10.862, "c": 9.166}, "sites": [["Ag", "9b", 0.027, 0.6111, 0], ["Ag", "9b", 0.0453, 0.4046, 0.4709], ["Sb", "3a", 0, 0, 0.1154], ["As", "3a", 0, 0, 0.6011], ["S", "9b", 0.2137, 0.1028, 0.4823], ["S", "9b", 0.2098, 0.7704, 0.648]], "relaxed_in": "r²SCAN", "starting_structure": "a calculated one from the Materials Project"}, "values": {"refractive_index_at_long_wavelengths": 2.72, "electronic_permittivity": 7.41, "refractive_index_at_589_nm": 3.02, "refractive_index_at_589_nm_by_polarisation": {"across c": 3.09, "along c": 2.87}, "birefringence_at_long_wavelengths": 0.153, "birefringence_at_589_nm": 0.216, "abbe_number": null, "onset_of_direct_absorption_at_1_per_μm_eV": 2.51, "onset_above_band_gap_eV": 0.72, "onset_of_direct_absorption_at_10_per_μm_eV": 2.9, "direct_absorption_at_589_nm_per_μm": 0, "efficiency_of_an_ideal_solar_cell_0.5_μm_thick_by_direct_absorption_percent": 8.1}, "ground_state": {"method": "r²SCAN", "program": "dft", "energy_above_hull_meV_per_atom": 7, "magnetic_order": "none"}, "notes_on_the_results": {"notes": ["Every transition is moved up by 0.58 eV, which makes the least direct gap 2.45 eV, as in HSE06. The band gap in HSE06 is 1.79 eV, and without phonons nothing is absorbed between the two.", "The transition across r²SCAN's least direct gap, at a point near k = (0.2, −0.03, 0.01), is weak: its Kane energy 2|p|²/m is 0.14 eV, as a mean over polarisations (0.20 across c and 0.01 along c). The first transition at that point whose mean Kane energy is 1 eV or more lies 1.11 eV higher.", "Some polarisation reaches 1 per μm at 2.47 eV, and at 2.61 eV all of them do, a spread of 0.14 eV. By axis, it is first reached at 2.47 eV across c and 2.61 eV along c.", "Up to 9 eV, the mean ε₂, smoothed, has peaks of 9.5 at 4.2 eV and 7.9 at 5.1 eV.", "The mean index rises by 0.3684 from 656 to 486 nm, for an Abbe number of 5.5, which doesn't count, since the crystal absorbs at or near those wavelengths.", "Sunlight (AM1.5G) offers 20.0 mA/cm² above the band gap of 1.79 eV, of which a film 500 nm thick on a mirror, with no reflection at its front, absorbs 6.1 by direct transitions. With only the radiative loss of a perfect absorber with that gap, a film's efficiency would be 8.1%. With so indirect a gap a real film also absorbs with a phonon's help, as silicon does, and could be far more efficient.", "Spin–orbit coupling, which is left out, narrows the least direct gap by 0.09 eV, and may move the onsets by as much."]}, "run_times": {"this_property": ["HSE06 single point with band energies (14 atoms, 54 k-points, bands at 5 k-points): 76 s on 16 vCPUs (AMD EPYC).", "r²SCAN single point with independent-particle optics, 2 runs (14 atoms, 4×4×4 k-mesh): 27 s (1 k-point for the optics, 24 empty bands) and 10 min (59 empty bands) on 4 vCPUs (AMD EPYC).", "Together these used 64 vCPU-minutes."]}}